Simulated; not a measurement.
{"formula": "CrNi3Pt", "space_group": "C2/m", "property": "relaxed structure and formation energy", "method": {"name": "r²SCAN", "program": "dft", "known_error": "On magnetic metals in our tests, it missed measured formation enthalpies by 0.08 eV per atom and volumes by 2% on average. Its competing phases and elements may have used any of our builds. Put on one zero, their energies agreed within 0.13 meV per atom in nine of ten, but about one magnetic run in fifty ended in another state."}, "notes": ["A learned potential took the relaxation's first steps, and DFT finished it. No distortion of lower symmetry was looked for, except any that an order of spins or orbitals brings, so the crystal may be unstable against one.", "The values with spin–orbit coupling rest on a further run, with no atom moved and the spins started along c. All the others leave it out.", "The hull is built from a list of measured and predicted phases of these elements, in the same method. Most of those were relaxed by a learned potential and then loosely by DFT, which in a few left the potential's cell as it was.", "In our tests the cohesive energies of 22 transition metals missed by 0.4 eV per atom on average, and a compound carries its elements' errors in proportion.", "The states at the Fermi level are averaged over about 0.1 eV.", "A label such as Ni1 counts that element's sites, in the structure's order.", "The formation energy is relative to antiferromagnetic bcc Cr, ferromagnetic fcc Ni and fcc Pt.", "Our list of phases has no other structure of this formula, so none was compared.", "r²SCAN puts the magnetic metals Cr, Fe and Co too low in energy beside many of their compounds, so one that has been made can seem unstable, most of all where that element is among its competing phases. In our tests, the formation energies of CoSb, Co₂P, Zr₂Co, HfCo₂, FeGe, FeSi and Cr₃Si lay about 0.1 to 0.2 eV per atom above measured ones, but those of Pt's alloys with Cr or Fe (CrPt₃, FePt, FePt₃ and Fe₃Pt) lay about as far below.", "r²SCAN can give a metal moments that are too large, or that the real one lacks, and can choose the wrong order."], "caution": "Some of these results are doubtful; see the notes after them.", "values": {"formation_energy_eV_per_atom": -0.086, "energy_above_hull_meV_per_atom": 104, "cohesive_energy_eV_per_atom": 4.71, "band_gap_eV": 0.0, "states_at_fermi_level_per_eV_per_atom": 0.97, "unenhanced_sommerfeld_coefficient_mJ_per_K2_per_mol_of_atoms": 2.28, "density_g_per_cm3": 11.6, "volume_Å3_per_atom": 12.12, "magnetic_order": "ferrimagnetic", "kind_of_order_is_decided_in_this_method": true, "net_moment_μB_per_formula_unit": 2.13, "formation_energy_with_spin_orbit_eV_per_atom": -0.085, "band_gap_with_spin_orbit_eV": 0.0, "states_at_fermi_level_with_spin_orbit_per_eV_per_atom": 1.0, "dimensions_of_bonding": 3, "is_polar": false, "nearest_neighbours_Å": {"Cr–Cr": 2.44, "Ni–Ni": 2.46, "Ni–Pt": 2.5}, "neighbours": {"Cr": "2 Cr at 2.44 and 2.72 Å, 6 Ni at 2.56 to 2.67 Å and 4 Pt (2 at 2.64 and 2 at 2.65 Å) [cuboctahedron]", "Ni1": "8 Ni at 2.48 to 2.68 Å, 3 Pt (1 at 2.50 and 2 at 2.58 Å) and 1 Cr at 2.63 Å [cuboctahedron]", "Ni2": "9 Ni at 2.46 to 2.68 Å, 2 Pt at 2.60 Å and 1 Cr at 2.67 Å [cuboctahedron]", "Ni3": "6 Ni at 2.47 to 2.70 Å, 4 Cr (2 at 2.56 and 2 at 2.57 Å) and 2 Pt at 2.58 Å [cuboctahedron]", "Pt": "7 Ni (1 at 2.50, 4 at 2.58 and 2 at 2.60 Å), 4 Cr (2 at 2.64 and 2 at 2.65 Å) and 1 Pt at 2.74 Å [cuboctahedron]"}, "lowest_mixture_of_other_formulas": [{"formula": "Ni", "share_of_atoms": 0.6}, {"formula": "CrPt", "space_group": "P4/mmm", "share_of_atoms": 0.4, "formation_energy_eV_per_atom": -0.477, "structure_is_from": "the Materials Project"}], "energy_above_that_mixture_meV_per_atom": 104}, "structure": {"cell": {"a": 13.248, "b": 3.611, "c": 5.164, "beta": 101.21}, "sites": [["Cr", "4i", 0.0006, 0, 0.264], ["Ni", "4i", 0.2021, 0, 0.8394], ["Ni", "4i", 0.206, 0, 0.3608], ["Ni", "4i", 0.3959, 0, 0.4486], ["Pt", "4i", 0.3945, 0, 0.9475]], "relaxed_in": "r²SCAN", "before_relaxation": {"source": "a calculated one from the Alexandria database", "space_group": "C2/m", "cell": {"a": 13.112, "b": 3.64, "c": 5.122, "beta": 101.33}, "sites": [["Cr", "4i", 0.0011, 0, 0.2743], ["Ni", "4i", 0.1997, 0, 0.8389], ["Ni", "4i", 0.2022, 0, 0.3594], ["Ni", "4i", 0.4008, 0, 0.4502], ["Pt", "4i", 0.3971, 0, 0.9482]]}}, "notes_on_the_results": {"notes": ["In its magnetic order, a distortion shifts atoms by up to 0.02 Å, which is averaged out in the structure that is given."]}, "run_times": {"relaxation_and_ground_state": ["The learned potential PET-OMat, first guess at the structure, which DFT may not use (10 atoms): 10 s on 4 vCPUs (AMD EPYC).", "r²SCAN single point, 2 runs (10 atoms): 15 s (280 k-points, light settings) and 46 s (100 k-points, spin-polarised) on 4 vCPUs (Intel Xeon).", "r²SCAN single point, 74 runs (spin-polarised): from 8 s (10 atoms, 288 k-points, light settings) to 2.1 min (10 atoms, 756 k-points) on 16 vCPUs, summing to 32 min.", "r²SCAN relaxation, 9 runs (spin-polarised): from 31 s (10 atoms, 280 k-points, 7 steps) to 2.5 min (20 atoms, 180 k-points, 8 steps) on 16 vCPUs (Intel Xeon), summing to 11 min.", "r²SCAN single point, 16 runs (10 atoms, spin-polarised, light settings): from 41 s to 7.0 min (both of those: 280 k-points) on 16 vCPUs, summing to 64 min.", "r²SCAN single point with band energies, 2 runs (10 atoms, 756 k-points, bands at 244 k-points, spin-polarised): 99 s each on 16 vCPUs (Intel Xeon).", "r²SCAN single point with density of states (10 atoms, 196 k-points, 1,568-point k-mesh for the density of states, spin-polarised): 71 s on 16 vCPUs (Intel Xeon).", "r²SCAN+SOC single point with density of states (10 atoms, 196 k-points, 1,568-point k-mesh for the density of states): 4.9 min on 16 vCPUs (Intel Xeon).", "Together these used 31 vCPU-hours."]}}